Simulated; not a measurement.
{"film": "amorphous In–Ga–Zn oxide (In:Ga:Zn = 3:1:2)", "defect": "one added H", "method": "Plane-wave PAW DFT in VASP 6.6.1, with the potentials In_d, Ga_d_GW, Zn, O and H, at 450 eV, in a periodic amorphous cell of about 72 metal atoms, made self-consistent at the one k-point (¼, ¼, ¼). Each run begins with a rough one in PBEsol, which in a charged cell gives a BRMIX warning, as it starts from neutral atoms. Every run is a single point at a structure that r²SCAN relaxed in our DFT code, in a cell that a learned potential had quenched. A defect's structure is a minimum from a search about one site. It needn't be the lowest there, nor its charge the stable one. The cell has one defect for about 100 O, and a uniform background cancels any charge. Its O are matched to the perfect film's by the least movement, which also names any vacant site, and a distance from the defect is from the nearest of that site and its H. r²SCAN and LAK are meta-GGAs, and HSE06 is a screened hybrid. A shift is a core electron's binding energy, as XPS sees it, less its element's mean in the perfect cell. An initial-state shift has no hole, and is that of the depth of r²SCAN's 1s level, for the metals too. A shift with the hole comes from the cost in total energy of taking an electron from one atom's O 1s, In 3d, Ga 2p or Zn 2p shell and out of the cell, while the valence electrons relax, without spin, and the atoms and the other core electrons are held. That cost less the 1s level's depth is set against its mean over eight O, or two atoms of that metal, drawn at random from the perfect cell, and the difference is added to the initial-state shift. A defect's cell is aligned with the perfect one on the levels of the half of the atoms that lie furthest from the defect. The atoms described are any hydroxyl's O, the nearest metal to any H on metal and, where electrons are trapped, the nearby metal or pair of metals whose spheres gain most s electrons in r²SCAN. Beside an H, those must also match the metals that hold the electrons in our DFT code. If that leaves no O or no metal, the most changed one is added, which is that within 4 Å whose 1s level the defect moves most, up or down. In, Ga and Zn count as bonded to O within 2.65, 2.35 and 2.5 Å, and to H within 2.45, 2.2 and 2.25, and H to O within 1.3.", "film's_making": "The film is modelled by 7 cubic, periodic and stoichiometric cells of 168 atoms, with no surface and no hydrogen of their own. A learned potential cooled each from a melt, at 10 K/ps from 1,900 to 700 K, at no pressure. 1 more of this film's cells was dropped for beginning to crystallise. r²SCAN relaxed the cells to zero pressure, though a cube keeps a shear stress of about 1 GPa, and aged them: it put a vacancy (neutral, and +2) or a proton at each O, or a hydride beside each metal atom, relaxed, undid that and relaxed again, and kept any form that was over 0.04 eV lower with no O–O or metal–metal bond. A wider search can still find lower ones. A sputtered or ALD film isn't made so, and its structure may differ.", "known_errors": "An initial-state shift can have the wrong sign beside a defect: in our first 450 or so defects, r²SCAN's hole added 0.4 to 1.0 eV at a hydroxyl, and took 0.3 to 1.0 eV from a metal with trapped electrons, 0.2 ± 0.1 from a hydride's metal and 0.1 ± 0.2 from an O beside a vacancy. Beside a charged defect that was alone, with no free carriers, the shifts would be roughly 0.2 eV higher for each positive charge and lower for each negative one, which can be 100% of them, and that isn't added. The few drawn atoms leave the zero of the shifts with a hole unsure by about 0.04 eV, or 8% of a shift of 0.5 eV. In five defects' cells, a cutoff of 600 eV or four k-points moved r²SCAN's shifts by at most 0.01 eV, or 2% of their mean size. Between gases, such shifts were within about 5% of those of PySCF with all electrons, though each metal had only two or three gases. No larger cell was tried, and no second code has repeated a film.", "lab_check": "Against hydroxyls' measured O 1s shifts in eight crystalline hydroxides and oxyhydroxides, r²SCAN's were 14% (0.16 eV) off on average, mostly too small, which passes our bar of 25%. LAK's and HSE06's were 12% off. In amorphous InGaZnO₄, ZnGa₂O₄ and ZnAl₂O₄, seven separations of O 1s from a metal's line, less the same in that metal's own oxide, were 92% (0.23 eV) off in r²SCAN, which misses that bar, though the sources themselves scatter by 0.1 to 0.3 eV. The shifts of metal–metal bonds in GaSe and InSe had the right sign and were 33% too small, but are too few for a test. No shift at a vacancy or a hydride was checked.", "series": "XPS shifts: added H atoms in amorphous In–Ga–Zn oxide (In:Ga:Zn = 3:1:2)", "cell": {"name": "cell 7, site 112", "atoms_with_no_defect": "In36 Ga12 Zn24 O96", "side_Å": 12.89, "film's_density_g/cm³": 6.19}, "charge": "−1", "hydrogen_is": "a hydroxyl", "atoms_within_4_Å_of_the_defect_or_described_below,_by_their_numbers_in_this_cell,_xyz_in_Å": "H 168: 0.00 0.00 0.00; O 138: -0.58 -0.72 0.40; O 150: 0.54 1.17 -1.04; Ga 38: -1.97 -0.64 -0.92; Zn 54: 0.65 -2.55 0.20; In 22: -0.95 -0.10 2.51; O 88: -0.37 1.99 1.77; Ga 36: 0.38 0.47 -2.77; In 25: -0.83 2.71 -0.23; O 79: -2.57 1.12 -0.56; O 148: -1.07 -0.68 -2.56; O 137: 2.44 -1.57 -0.17; In 31: 2.73 0.73 -0.87; O 112: 1.14 -0.25 2.74; O 101: -0.70 -3.06 -1.08; In 3: 1.71 1.97 2.19; O 126: 3.13 0.87 1.17; O 129: 2.15 -0.07 -2.80; In 19: 2.94 -1.15 1.90; O 163: -3.07 -0.20 2.40; O 166: -3.39 -1.78 -0.76; O 164: 0.92 3.88 0.09; Zn 56: -3.69 1.07 1.08; Ga 44: 1.09 -4.23 1.96", "about_this_form": ["A wider search in r²SCAN has since found a lower form at this site and charge.", "In r²SCAN this form's highest filled level lies over the conduction edge or within 0.3 eV of it, so in a larger cell the band may take its electrons.", "Its H is bonded as at charge +1, and metals nearby trap the two further electrons. Except in Ga-rich films with no In, such forms nearly always lie over their site's form at +1 in HSE06, even with the Fermi level at the conduction edge."], "atoms": [{"line": "O 1s of atom 138", "is": "a hydroxyl's O", "neighbours_(and_how_many_O_each_metal_has)": "Ga at 1.92 Å (4 O), Zn at 2.21 Å (3 O), In at 2.23 Å (6 O); H at 1.007 Å", "from_the_defect_Å": 1.01, "in_the_perfect_film": "Ga at 1.82 Å (4 O), Zn at 1.91 Å (4 O), In at 2.13 Å (6 O)", "moved_from_there_Å": 0.3, "initial-state_shift_in_r²SCAN_eV": 1.12, "of_which_the_change_from_the_perfect_film_eV": 1.23, "shift_with_the_hole_eV": {"r²SCAN": 1.75, "LAK": 1.87, "HSE06": 1.75}}, {"line": "Ga 2p of atom 44", "is": "a metal with a share of the trapped electrons", "neighbours": "O at 1.87, 1.97 and 2.01 Å; nearest metal Zn at 2.47 Å", "from_the_defect_Å": 4.79, "in_the_perfect_film": "O at 1.85, 1.92, 1.96, 1.99 and 2.06 Å; nearest metal Zn at 2.91 Å", "moved_from_there_Å": 0.42, "s_electrons_gained_in_r²SCAN": 0.16, "initial-state_shift_in_r²SCAN_eV": -0.35, "of_which_the_change_from_the_perfect_film_eV": -0.42, "shift_with_the_hole_eV": {"r²SCAN": -1.02, "LAK": -1.06, "HSE06": -1.17}}, {"line": "Zn 2p of atom 54", "is": "a metal with a share of the trapped electrons", "neighbours": "O at 1.92, 2.08 and 2.21 Å; nearest metal Ga at 2.47 Å", "from_the_defect_Å": 2.64, "in_the_perfect_film": "O at 1.91, 1.94, 1.97 and 2.12 Å; nearest metal In at 2.86 Å", "moved_from_there_Å": 0.6, "s_electrons_gained_in_r²SCAN": 0.07, "initial-state_shift_in_r²SCAN_eV": 0.53, "of_which_the_change_from_the_perfect_film_eV": 0.38, "shift_with_the_hole_eV": {"r²SCAN": -0.17, "LAK": -0.26, "HSE06": -0.27}}], "other_atoms_within_4_Å": {"columns": "the atom (and its neighbours), its distance from the defect in Å, its initial-state shift in r²SCAN, and the change in that from the perfect film, in eV", "rows": ["O 150 (In2Ga) 1.66 0.06 0.35", "Ga 38 (4 O) 2.27 0.52 0.39", "In 22 (6 O) 2.69 -0.05 0.17", "O 88 (In3Zn) 2.69 0.20 -0.01", "Ga 36 (4 O) 2.84 0.12 0.12", "In 25 (6 O) 2.85 0.06 -0.02", "O 79 (InGaZn2) 2.86 0.63 -0.16", "O 148 (Ga3) 2.86 0.80 -0.13", "O 137 (In3Zn) 2.91 0.16 -0.06", "In 31 (6 O) 2.96 -0.34 0.13", "O 112 (In3Ga) 2.98 -0.31 -0.04", "O 101 (Zn3, was GaZn3) 3.31 -0.80 -1.24", "In 3 (5 O) 3.40 0.34 0.02", "O 126 (In3) 3.45 -0.25 0.10", "O 129 (InGa2) 3.53 0.21 0.10", "In 19 (6 O) 3.68 -0.14 -0.24", "O 163 (InZn3) 3.90 0.15 0.02", "O 166 (InGaZn) 3.91 0.26 0.09", "O 164 (In2Ga) 3.99 -0.17 -0.14", "Zn 56 (4 O) 3.99 -0.07 -0.07"]}, "initial-state_shifts_in_r²SCAN_of_the_cell's_95_O_other_than_a_hydroxyl's": {"mean_change_from_the_perfect_film_of_the_12_within_4_Å_eV": -0.09, "greatest_eV": {"here": 0.8, "at_the_same_sites_in_the_perfect_film": 0.93}, "number_over_+0.8_eV": {"here": 1, "at_the_same_sites_in_the_perfect_film": 1}}, "rough_addition_to_the_shifts_beside_the_defect_if_it_were_alone,_with_no_background_or_free_carriers,_as_a_point_charge_in_the_film's_calculated_static_permittivity_eV": -0.19, "mean_seconds_for_one_hole_on_16_vCPUs,_with_the_last_two_starting_from_r²SCAN's_orbitals": {"the start in PBEsol": 253, "r²SCAN": 420, "LAK": 582, "HSE06": 2359}, "run_times": ["r²SCAN ground state, with core levels and field gradients, in VASP, 2 runs (168 to 169 atoms): 448 to 721 s each on 16 vCPUs (AMD EPYC).", "single points with a core hole in r²SCAN, then LAK, then HSE06, in VASP, 3 runs (169 atoms): 2,614 to 4,276 s each on 16 vCPUs (AMD EPYC).", "LAK ground state, with core levels and field gradients, in VASP (169 atoms): 549 s on 16 vCPUs (AMD EPYC).", "HSE06 ground state, with core levels and field gradients, in VASP (169 atoms): 2,870 s on 16 vCPUs (AMD EPYC)."]}